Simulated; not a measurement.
{"layers_of": "Cl", "formula": "Cl", "series": "Only the coverage changes.", "face": "NiAl(110)", "about": "Part of a network of reactions for the thermal atomic layer deposition of NiAl on itself. The slab was cut from the crystal at rev-vdW-DF2's lattice (a = 2.881 Å), and is 6.2 Å thick, with its lowest 50% of atoms held and Al and Ni outermost. In rev-vdW-DF2 it had the lowest surface energy of 8 endings of 5 low-index faces that aren't polar, each in its smallest cell, at chemical potentials midway between those of the film's equilibria with its two neighbouring solids. In rev-vdW-DF2's tests of this slab with Cl, CO and an adatom, a finer k-mesh than the energies' moved an energy of adsorption by up to 0.02 eV (1.2%), a wider cell (where the site was the same) by 0.01 eV (1.1%), and more held layers by 0.04 eV (2.9%), where the percentages are of those energies' mean size.", "method": "Plane-wave PAW DFT in our DFT code. rev-vdW-DF2 made the structures and vibrations, from starts that learned potentials proposed, and r²SCAN+rVV10, optB88-vdW and RPBE are single points on those structures. optB88-vdW is close kin to rev-vdW-DF2, so their agreement shows little. RPBE has no dispersion, so it binds large fragments too weakly, to the slab and to each other. A star marks what is adsorbed. Energies are electronic, with no zero-point energy unless they say so. PET-MAD ran with D3 dispersion. The slab is Al32Ni32, with its lowest 32 atoms held, in a cell of 0.94 nm² by 22.5 Å, with a dipole correction. Its k-mesh is 2×2 shifted for structures and 3×3 for energies, which are extrapolated from a Gaussian smearing of 0.2 eV. Each energy had a search for lower electronic states. rev-vdW-DF2's also tested for a magnet, and the other methods have spin only where it found one. Each layer is the lowest that was found with every copy whole and touching the slab, and with no atom of the slab over about 1.8 Å from its site. It has to repeat with the cell, so an order that doesn't fit is missed. Copies may not come within bonding distance, of about 1.25 single bonds, except by metal, Si or B atoms, or as bare P. Nothing here tests a layer against breaking up, or against a compound of the film.", "known_errors": ["Against 9 binding energies of H, O and small molecules on Ru, Rh and Ir, derived from measurements, the mean absolute error was 0.33 eV (29% of the mean size) in rev-vdW-DF2, 0.49 (43%) in r²SCAN+rVV10, 0.33 (29%) in optB88-vdW and 0.29 (25%) in RPBE. In rev-vdW-DF2, all of them were too strong. RPBE's error is mostly that of NH₃ and two alkanes, which it binds too weakly or not at all. In rev-vdW-DF2, 7 differences between them of over 0.2 eV (0.61 on average) were 25% off, and 100% had the right sign. So rev-vdW-DF2 missed our pass mark (0.2 eV and 25%, with differences under 50% off and 85% right in sign). Trends between faces are barely tested. No measured case had a halogen, a precursor or a large ligand, or was on Mo or a compound.", "Against the 7 densest layers seen in vacuum on Ru and Rh, the mean absolute error was 0.10 of a layer (17% of the mean size) in rev-vdW-DF2, 0.14 (23%) in r²SCAN+rVV10, 0.10 (17%) in optB88-vdW and 0.08 (14%) in RPBE. Ours end where one more molecule binds by under 30 kT, partly at assumed temperatures, and Cl's and Br's were 56% and 31% too dense in rev-vdW-DF2, though slow sticking may limit the measured ones. Against 2 measured falls of binding with coverage on Ru, the mean absolute error was 0.18 eV (41% of the mean size) in rev-vdW-DF2, 0.15 (34%) in r²SCAN+rVV10, 0.18 (40%) in optB88-vdW and 0.07 (16%) in RPBE. So rev-vdW-DF2 met our pass mark (20% in the layers, and 0.2 eV and 50% in the falls). No measured case was of a large ligand, or on Mo or a compound.", "For 42 random fragments and faces, a search twice as long from another seed differed by 0.010 eV a copy on average over 216 counts (4% of their mean change with coverage), and 0.24 at worst, where no atom of the slab had moved by over 0.8 Å. Where one had, it was 0.037 eV a copy on average over 69 counts (11% of their mean change with coverage), and 0.23 at worst.", "In 54 random cases with no spin in the narrower cells, VASP's r²SCAN+rVV10 gave the changes in a copy's mean energy with coverage within 0.011 eV of this program's on average (2.4% of their mean size), and 0.05 eV at worst."], "search": "At each count the learned potential PET-MAD began 64 to 80 relaxations, of ordered and random arrangements and of changes to the lowest. Another learned potential also ranked the lowest, with short anneals. DFT relaxed up to 4 of each count, and a lower one may exist.", "reaction": "½ Cl2(g) → Cl*", "how_to_read": "A further copy's energy is the mean for those added since the row before. Structures have z from the clean slab's highest atom. Only the last listed copy vibrates, with everything else still, and it needn't be a typical one.", "clean_face_in_rev-vdW-DF2": {"sides_Å": [[9.98, 0.0], [-3.33, 9.41]], "repeats_of_its_smallest_cell": 8, "work_function_eV": 4.89, "highest_atoms_Å": "Al 5.82 4.70 -2.10; Al 0.83 4.70 -2.10; Al 4.16 2.35 -2.10; Al 7.48 0.00 -2.10; Al 9.15 2.35 -2.10; Al 2.49 0.00 -2.10; Al 2.49 7.06 -2.10; Al 7.48 7.06 -2.10; Ni 4.99 7.06 -2.13; Ni 0.00 7.06 -2.13; Ni 3.33 4.70 -2.13; Ni 6.65 2.35 -2.13; Ni 8.32 4.70 -2.13; Ni 1.66 2.35 -2.13; Ni 4.99 0.00 -2.13; Ni 9.98 0.00 -2.13; Al 4.16 5.88 0.00; Al -0.83 5.88 0.00; Al 2.49 3.53 0.00; Al 5.82 1.18 0.00; Al 7.48 3.53 0.00; Al 0.83 1.18 0.00; Al 0.83 8.23 0.00; Al 5.82 8.23 0.00; Ni 6.65 5.88 -0.18; Ni 1.66 5.88 -0.18; Ni 4.99 3.53 -0.18; Ni 8.32 1.18 -0.18; Ni 0.00 3.53 -0.18; Ni 3.33 1.18 -0.18; Ni 3.33 8.23 -0.18; Ni -1.66 8.23 -0.18"}, "layers": [{"copies": 1, "per_nm²": 1.1, "each_further_copy_eV": {"rev-vdW-DF2": -1.91, "r²SCAN+rVV10": -2.14, "optB88-vdW": -1.92, "RPBE": -1.48, "range": "0.66 eV, 35% of their mean size (0.23 eV without RPBE)", "signs": "agree"}, "in_rev-vdW-DF2": {"copies_by_their_bonds": {"Cl to 1 Al and 2 Ni": 1}, "bonds_to_the_slab_Å": {"Cl–Al": "2.32", "Cl–Ni": "2.52"}, "mean_bader_charge_e": -0.7, "work_function_eV": 4.9, "largest_move_of_a_slab_atom_Å": 0.14, "the_last_copy's_wavenumbers_cm-1": "74 94 220", "structure_Å": "Cl 8.04 -0.39 1.77"}}, {"copies": 3, "per_nm²": 3.2, "each_further_copy_eV": {"rev-vdW-DF2": -1.96, "r²SCAN+rVV10": -2.18, "optB88-vdW": -1.98, "RPBE": -1.53, "range": "0.65 eV, 34% of their mean size (0.22 eV without RPBE)", "signs": "agree"}, "mean_of_all_copies_eV": {"rev-vdW-DF2": -1.94, "r²SCAN+rVV10": -2.17, "optB88-vdW": -1.96, "RPBE": -1.51}, "in_rev-vdW-DF2": {"copies_by_their_bonds": {"Cl to 1 Al and 2 Ni": 2, "Cl to 1 Al and 1 Ni": 1}, "bonds_to_the_slab_Å": {"Cl–Al": "2.29 to 2.32", "Cl–Ni": "2.42 to 2.56"}, "to_the_nearest_other_copy_Å": "3.62 to 3.63", "mean_bader_charge_e": -0.7, "work_function_eV": 4.98, "largest_move_of_a_slab_atom_Å": 0.16, "the_last_copy_is_bonded": "Cl to 1 Al and 1 Ni", "the_last_copy's_wavenumbers_cm-1": "70 99 240", "structure_Å": "Cl 8.03 -0.36 1.75; Cl 6.29 4.24 1.74; Cl 1.35 10.42 1.93"}}, {"copies": 4, "per_nm²": 4.3, "each_further_copy_eV": {"rev-vdW-DF2": -2.02, "r²SCAN+rVV10": -2.21, "optB88-vdW": -2.05, "RPBE": -1.56, "range": "0.65 eV, 33% of their mean size (0.19 eV without RPBE)", "signs": "agree"}, "mean_of_all_copies_eV": {"rev-vdW-DF2": -1.96, "r²SCAN+rVV10": -2.18, "optB88-vdW": -1.98, "RPBE": -1.52}, "in_rev-vdW-DF2": {"copies_by_their_bonds": {"Cl to 2 Al and 1 Ni": 2, "Cl to 1 Al and 2 Ni": 1, "Cl to 1 Al and 1 Ni": 1}, "bonds_to_the_slab_Å": {"Cl–Al": "2.31 to 2.66", "Cl–Ni": "2.40 to 2.48"}, "to_the_nearest_other_copy_Å": "3.32 to 3.52", "mean_bader_charge_e": -0.72, "work_function_eV": 5.01, "largest_move_of_a_slab_atom_Å": 0.12, "the_last_copy_is_bonded": "Cl to 2 Al and 1 Ni", "the_last_copy's_wavenumbers_cm-1": "92 125 228", "structure_Å": "Cl 0.57 6.41 1.87; Cl 4.58 2.01 1.68; Cl 7.89 2.29 1.91; Cl 1.16 2.94 1.79"}}, {"copies": 5, "per_nm²": 5.3, "each_further_copy_eV": {"rev-vdW-DF2": -2.07, "r²SCAN+rVV10": -2.27, "optB88-vdW": -2.12, "RPBE": -1.71, "range": "0.56 eV, 27% of their mean size (0.20 eV without RPBE)", "signs": "agree"}, "mean_of_all_copies_eV": {"rev-vdW-DF2": -1.98, "r²SCAN+rVV10": -2.2, "optB88-vdW": -2.01, "RPBE": -1.56}, "in_rev-vdW-DF2": {"copies_by_their_bonds": {"Cl to 1 Al and 1 Ni": 3, "Cl to 2 Al and 1 Ni": 2}, "bonds_to_the_slab_Å": {"Cl–Al": "2.31 to 2.70", "Cl–Ni": "2.37 to 2.47"}, "to_the_nearest_other_copy_Å": "3.48 to 3.57", "mean_bader_charge_e": -0.72, "work_function_eV": 5.09, "largest_move_of_a_slab_atom_Å": 0.12, "the_last_copy_is_bonded": "Cl to 1 Al and 1 Ni", "the_last_copy's_wavenumbers_cm-1": "75 104 230", "structure_Å": "Cl -2.32 5.23 1.79; Cl 7.14 8.71 1.87; Cl 6.74 0.16 1.82; Cl 1.03 6.92 1.90; Cl 4.25 4.55 1.91"}}, {"copies": 6, "per_nm²": 6.4, "each_further_copy_eV": {"rev-vdW-DF2": -2.1, "r²SCAN+rVV10": -2.35, "optB88-vdW": -2.12, "RPBE": -1.6, "range": "0.75 eV, 37% of their mean size (0.25 eV without RPBE)", "signs": "agree"}, "mean_of_all_copies_eV": {"rev-vdW-DF2": -2.0, "r²SCAN+rVV10": -2.22, "optB88-vdW": -2.03, "RPBE": -1.57}, "in_rev-vdW-DF2": {"copies_by_their_bonds": {"Cl to 2 Al and 1 Ni": 4, "Cl to 1 Al and 1 Ni": 2}, "bonds_to_the_slab_Å": {"Cl–Al": "2.30 to 2.82", "Cl–Ni": "2.36 to 2.47"}, "to_the_nearest_other_copy_Å": "3.36 to 3.50", "mean_bader_charge_e": -0.72, "work_function_eV": 5.08, "largest_move_of_a_slab_atom_Å": 0.14, "the_last_copy_is_bonded": "Cl to 2 Al and 1 Ni", "the_last_copy's_wavenumbers_cm-1": "99 113 240", "structure_Å": "Cl -1.77 2.43 1.88; Cl 5.91 -0.22 1.88; Cl -3.92 6.94 1.89; Cl 4.00 4.28 1.81; Cl -0.60 7.50 1.81; Cl 2.15 1.48 1.86"}}, {"copies": 7, "per_nm²": 7.5, "each_further_copy_eV": {"rev-vdW-DF2": -1.98, "r²SCAN+rVV10": -2.17, "optB88-vdW": -2.0, "RPBE": -1.42, "range": "0.75 eV, 40% of their mean size (0.19 eV without RPBE)", "signs": "agree"}, "mean_of_all_copies_eV": {"rev-vdW-DF2": -2.0, "r²SCAN+rVV10": -2.22, "optB88-vdW": -2.02, "RPBE": -1.55}, "in_rev-vdW-DF2": {"copies_by_their_bonds": {"Cl to 2 Al and 1 Ni": 7}, "bonds_to_the_slab_Å": {"Cl–Al": "2.42 to 2.61", "Cl–Ni": "2.34 to 2.39"}, "to_the_nearest_other_copy_Å": "3.42 to 3.53", "mean_bader_charge_e": -0.72, "work_function_eV": 5.04, "largest_move_of_a_slab_atom_Å": 0.13, "the_last_copy's_wavenumbers_cm-1": "116 122 220", "structure_Å": "Cl -0.87 4.19 1.84; Cl 5.85 2.86 1.87; Cl -0.70 7.72 1.87; Cl 2.66 5.37 1.84; Cl 2.52 8.85 1.83; Cl 5.86 9.86 1.83; Cl 2.46 1.84 1.81"}}, {"copies": 8, "per_nm²": 8.5, "each_further_copy_eV": {"rev-vdW-DF2": -2.21, "r²SCAN+rVV10": -2.46, "optB88-vdW": -2.23, "RPBE": -1.65, "range": "0.81 eV, 38% of their mean size (0.25 eV without RPBE)", "signs": "agree"}, "mean_of_all_copies_eV": {"rev-vdW-DF2": -2.02, "r²SCAN+rVV10": -2.25, "optB88-vdW": -2.05, "RPBE": -1.56}, "in_rev-vdW-DF2": {"copies_by_their_bonds": {"Cl to 2 Al and 1 Ni": 8}, "bonds_to_the_slab_Å": {"Cl–Al": "2.49 to 2.51", "Cl–Ni": "2.37"}, "to_the_nearest_other_copy_Å": "3.49", "mean_bader_charge_e": -0.72, "work_function_eV": 5.05, "largest_move_of_a_slab_atom_Å": 0.11, "the_last_copy's_wavenumbers_cm-1": "118 121 219", "structure_Å": "Cl -0.85 4.15 1.84; Cl 5.85 2.93 1.84; Cl -0.80 7.64 1.84; Cl 2.53 5.29 1.84; Cl 2.47 8.85 1.84; Cl 9.18 0.58 1.84; Cl 2.47 1.80 1.84; Cl 5.80 6.50 1.84"}}, {"copies": 9, "per_nm²": 9.6, "each_further_copy_eV": {"rev-vdW-DF2": -1.04, "r²SCAN+rVV10": -1.16, "optB88-vdW": -1.1, "RPBE": -0.39, "range": "0.77 eV, 83% of their mean size (0.12 eV without RPBE)", "signs": "agree"}, "mean_of_all_copies_eV": {"rev-vdW-DF2": -1.91, "r²SCAN+rVV10": -2.13, "optB88-vdW": -1.94, "RPBE": -1.43}, "in_rev-vdW-DF2": {"copies_by_their_bonds": {"Cl to 2 Al and 1 Ni": 5, "Cl to 1 Al": 2, "Cl to 1 Al and 1 Ni": 1, "Cl to 1 Al and 2 Ni": 1}, "bonds_to_the_slab_Å": {"Cl–Al": "2.17 to 2.82", "Cl–Ni": "2.28 to 2.52"}, "to_the_nearest_other_copy_Å": "3.19 to 3.37", "mean_bader_charge_e": -0.7, "work_function_eV": 5.58, "largest_move_of_a_slab_atom_Å": 0.24, "the_last_copy_is_bonded": "Cl to 2 Al and 1 Ni", "the_last_copy's_wavenumbers_cm-1": "158 178 250", "structure_Å": "Cl 2.32 3.19 2.38; Cl -0.97 3.62 1.80; Cl -0.59 0.35 1.76; Cl 5.78 3.01 1.82; Cl 7.58 6.48 1.76; Cl 2.81 -0.08 1.64; Cl 2.74 9.11 1.78; Cl 4.31 6.17 2.40; Cl 0.88 6.39 1.79"}}, {"copies": 10, "per_nm²": 10.7, "each_further_copy_eV": {"rev-vdW-DF2": -0.3, "r²SCAN+rVV10": -0.33, "optB88-vdW": -0.25, "RPBE": 0.5, "range": "0.83 eV, 241% of their mean size (0.08 eV without RPBE)", "signs": "differ, but only by RPBE's"}, "mean_of_all_copies_eV": {"rev-vdW-DF2": -1.75, "r²SCAN+rVV10": -1.95, "optB88-vdW": -1.78, "RPBE": -1.24}, "in_rev-vdW-DF2": {"copies_by_their_bonds": {"Cl to 2 Al and 1 Ni": 5, "Cl to 1 Al and 1 Ni": 2, "Cl to 2 Al": 2, "Cl to 1 Ni": 1}, "bonds_to_the_slab_Å": {"Cl–Al": "2.28 to 2.61", "Cl–Ni": "2.20 to 2.37"}, "to_the_nearest_other_copy_Å": "3.00 to 3.08", "mean_bader_charge_e": -0.7, "work_function_eV": 5.34, "largest_move_of_a_slab_atom_Å": 0.6, "the_last_copy_is_bonded": "Cl to 2 Al and 1 Ni", "the_last_copy's_wavenumbers_cm-1": "174 211 249", "structure_Å": "Cl -2.71 8.72 1.77; Cl 7.18 5.25 1.73; Cl 7.75 1.32 1.92; Cl -0.10 6.80 2.08; Cl 4.94 -0.15 2.32; Cl 2.34 1.79 1.69; Cl 5.13 3.03 1.93; Cl -0.14 3.59 1.94; Cl 4.36 7.52 1.75; Cl 2.64 5.06 1.71"}}, {"copies": 12, "per_nm²": 12.8, "each_further_copy_eV": {"rev-vdW-DF2": 0.47, "r²SCAN+rVV10": 0.41, "optB88-vdW": 0.48, "RPBE": 1.29, "range": "0.88 eV, 133% of their mean size (0.07 eV without RPBE)", "signs": "agree"}, "mean_of_all_copies_eV": {"rev-vdW-DF2": -1.38, "r²SCAN+rVV10": -1.55, "optB88-vdW": -1.4, "RPBE": -0.82}, "in_rev-vdW-DF2": {"copies_by_their_bonds": {"Cl to 2 Al and 1 Ni": 4, "Cl to 1 Al": 4, "Cl to 2 Al and 2 Ni": 4}, "bonds_to_the_slab_Å": {"Cl–Al": "2.22 to 2.81", "Cl–Ni": "2.23 to 2.41"}, "to_the_nearest_other_copy_Å": "2.88", "mean_bader_charge_e": -0.67, "work_function_eV": 5.83, "largest_move_of_a_slab_atom_Å": 0.36, "the_last_copy_is_bonded": "Cl to 2 Al and 2 Ni", "the_last_copy's_wavenumbers_cm-1": "189 260 264", "structure_Å": "Cl 5.95 6.37 1.64; Cl 4.29 4.02 1.64; Cl 5.61 1.33 2.55; Cl -1.05 6.03 2.55; Cl 7.26 3.68 2.56; Cl 2.63 1.67 1.64; Cl -2.36 8.73 1.64; Cl -0.44 2.08 1.58; Cl 2.88 6.78 1.59; Cl 0.61 8.39 2.57; Cl 4.55 9.13 1.56; Cl 1.22 4.43 1.56"}}], "denser_layers": "With 13 copies PET-MAD's relaxations left no such layer: a copy rose out of contact with the slab (18 starts); one of the slab's atoms left its site (10 starts); two copies came within bonding distance (4 starts). DFT didn't try that count. So the last row is where the search ended, and a real layer may saturate before or after it.", "unevenness": "In rev-vdW-DF2 these counts lie above patches of a thinner and a denser layer: 3 (0.26 eV a cell), 4 (0.26 eV a cell), 5 (0.21 eV a cell), 7 (0.18 eV a cell). Either the copies gather into islands, or the cell or the search missed a lower arrangement.", "whether_the_methods_agree_on_further_copies": {"margin_eV": 0.05, "on_each_member's_sign": {"agree": 9, "disagree": 1}, "on_each_pair's_order": {"agree": 35, "disagree": 3, "too_close_to_tell": 7}}, "run_times": ["a search for a fragment's layers with the learned potential PET-MAD (80 atoms): 1,263 s on 16 vCPUs (AMD EPYC).", "anneals by molecular dynamics, and relaxations with a learned potential, and not DFT, 10 runs (65 to 76 atoms): 101 to 142 s each on one shared H100.", "relaxations with a learned potential, and not DFT, 10 runs (65 to 76 atoms): 1 to 4 s each on one shared H100.", "rev-vdW-DF2 relaxation of a slab in our DFT code, 39 runs (64 to 76 atoms): 23 to 91 s each on 16 vCPUs (AMD EPYC).", "rev-vdW-DF2 single point on a slab in our DFT code, with a search for lower electronic states, 12 runs (64 to 76 atoms): 11 to 231 s each on 16 vCPUs (AMD EPYC).", "r²SCAN+rVV10 single point on a slab in our DFT code, with a search for lower electronic states, 11 runs (64 to 76 atoms): 71 to 129 s each on 16 vCPUs (AMD EPYC).", "optB88-vdW single point on a slab in our DFT code, with a search for lower electronic states, 11 runs (64 to 76 atoms): 18 to 42 s each on 16 vCPUs (AMD EPYC).", "RPBE single point on a slab in our DFT code, with a search for lower electronic states, 11 runs (64 to 76 atoms): 17 to 32 s each on 16 vCPUs (AMD EPYC).", "rev-vdW-DF2 force constants of an adsorbate by finite differences in our DFT code, 10 runs (65 to 76 atoms): 58 to 93 s each on 16 vCPUs (AMD EPYC)."]}